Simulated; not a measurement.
{"formula": "Sc2BiO", "space_group": "P4/nmm", "property": "electric field gradients and quadrupole couplings", "method": {"name": "r²SCAN", "program": "dft", "known_error": "In our tests on 74 crystals, 83 quadrupole couplings of various elements lay typically 10% from the measured ones, and within 25% four times in five, though small ones can be far off."}, "notes": ["The gradients are for atoms at rest. Vzz is the tensor's principal value of largest size. A coupling is the size of eQVzz/h, for the isotope's tabulated quadrupole moment Q (Stone, IAEA, INDC(NDS)-0833, 2021, and for Bi arXiv:2503.19488). A site's number counts its element's sites in the structure's order. The gradients are calculated with harder PAW data than usual, which can change the gradients at elements other than Bi by about a tenth.", "Spin–orbit coupling is left out, which can move the gradients at and beside Bi. In our tests it moved some heavy elements' by next to nothing, and Bi's in Bi₂Se₃ by over half."], "caution": "Some of these results are doubtful; see the notes after them.", "values": {"sites": {"Sc1": {"Vzz_1e21_V_per_m2": 6.5, "asymmetry": 0.0, "isotope": "45Sc", "quadrupole_coupling_size_MHz": 34.6, "highest_NQR_line_MHz": 7.41}, "Sc2": {"Vzz_1e21_V_per_m2": -2.7, "asymmetry": 0.0, "isotope": "45Sc", "quadrupole_coupling_size_MHz": 14.4, "highest_NQR_line_MHz": 3.08}, "Bi": {"Vzz_1e21_V_per_m2": 3.93, "asymmetry": 0.0, "Vzz_axis": "along c (along its bonds to O and Sc)", "isotope": "209Bi", "quadrupole_coupling_size_MHz": 40.1, "highest_NQR_line_MHz": 6.68}, "O": {"Vzz_1e21_V_per_m2": -1.85, "asymmetry": 0.0, "isotope": "17O", "quadrupole_coupling_size_MHz": 1.15, "highest_NQR_line_MHz": 0.344}}}, "structure": {"origin_choice": 2, "cell": {"a": 4.22, "c": 8.418}, "sites": [["Sc", "2a", 0.75, 0.25, 0], ["Sc", "2c", 0.25, 0.25, 0.3259], ["Bi", "2c", 0.25, 0.25, 0.6864], ["O", "2c", 0.25, 0.25, 0.0677]], "relaxed_in": "r²SCAN", "starting_structure": "a calculated one from the Alexandria database"}, "ground_state": {"method": "r²SCAN", "program": "dft", "energy_above_hull_meV_per_atom": 52, "magnetic_order": "none"}, "notes_on_the_results": {"notes": ["At Bi, a coarser mesh of k-points changes the gradient by 6%.", "By Löwdin's projections, Bi's p orbital along the axis of Vzz holds 1.35 electrons, and the two across it 1.36 each on average. These counts move charge from anions to cations, so they compare only between sites with like neighbours, and to about 0.03 electron. In our tests an imbalance of under 0.2 electron followed the gradient poorly.", "At Sc1, Sc2 and O, a coarser mesh of k-points may change the gradient by up to a quarter, or by 0.04 × 10²¹ V/m² where it is small."]}, "run_times": {"this_property": ["r²SCAN single point with electric field gradients (8 atoms, 2,700 k-points, 800 eV cutoff): 19 s on 16 vCPUs (AMD EPYC).", "r²SCAN single point with electric field gradients (8 atoms, 1,210 k-points, 800 eV cutoff): 31 s on 4 vCPUs (AMD EPYC).", "r²SCAN single point (8 atoms, 576 k-points): 14 s on 4 vCPUs (AMD EPYC).", "Together these used 8.1 vCPU-minutes."]}}